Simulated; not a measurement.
{"formula": "Cs2BiPaO6", "space_group": "Fm-3m", "property": "effective masses", "method": {"name": "r²SCAN without spin–orbit coupling or phonons, as the bare bands' conductivity masses, averaged over each edge's carriers at 300 K", "program": "The DFT code and BoltzTraP2 26.3.1", "known_error": "We have no test on f bands, whose masses depend strongly on the functional."}, "notes": ["The distance to the next band is the least at one k-point, among the states within 0.1 eV of the edge.", "In reality an actinide's 5f bands are much changed by spin–orbit coupling and by correlation, which are left out, so the figures for any edge that is made of them are only a rough guide.", "Coordinates of k are in the reciprocal axes of the conventional cell.", "The remaining notes are on the crystal's structure and ground state.", "Few compounds of Pa have been made, so a missing competing phase is likelier than usual.", "Where empty 5f levels set the gap, that in r²SCAN can be far narrower than a hybrid functional's, and we haven't tested it against measurement.", "With spin–orbit coupling a gap in r²SCAN is usually too narrow, so it needn't be nearer the real one than the gap without."], "values": {"electron_mass_mₑ": 0.47, "electron_density_of_states_mass_mₑ": 0.94, "effective_density_of_conduction_states_at_300_K_per_cm3": 2.3e+19, "conduction_bottom_at": "X", "distance_to_the_next_conduction_band_eV": 2.06, "hole_mass_mₑ": 2.5, "hole_density_of_states_mass_mₑ": 12, "effective_density_of_valence_states_at_300_K_per_cm3": 9.8e+20, "valence_top_at": "near k = (0.63, 0.63, 0)", "distance_to_the_next_valence_band_eV": 0.0}, "structure": {"cell": {"a": 8.715}, "sites": [["Cs", "8c", 0.25, 0.25, 0.25], ["Bi", "4a", 0, 0, 0], ["Pa", "4b", 0.5, 0.5, 0.5], ["O", "24e", 0.2488, 0, 0]], "relaxed_in": "r²SCAN", "starting_structure": "a calculated one from the Alexandria database"}, "ground_state": {"method": "r²SCAN", "program": "dft", "energy_above_hull_meV_per_atom": 26, "magnetic_order": "none"}, "run_times": {"this_property": ["r²SCAN single point with band energies, 4 runs (10 atoms, 4×4×4 k-mesh): from 6 s (bands at 1 k-point) to 28 s (bands at 120 k-points) on 4 vCPUs (Intel Xeon), summing to 62 s.", "r²SCAN single point with band energies, 3 runs (10 atoms, 4×4×4 k-mesh): from 13 s to 23 s (both of those: bands at 320 k-points) on 16 vCPUs (Intel Xeon), summing to 51 s.", "BoltzTraP2, band interpolation and Boltzmann transport (10 atoms, 5 bands, 391 irreducible k-points): 12 s on 4 vCPUs (AMD EPYC).", "Together these used 19 vCPU-minutes."]}}